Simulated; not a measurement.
{"formula": "LaNiRhSbP", "space_group": "P4/nmm", "property": "Bader charges", "method": {"name": "r²SCAN, with Bader's analysis of the density", "program": "our DFT code", "known_error": "In our tests on over 100 crystals, our DFT code's and VASP's mean charges of an element differed by 0.01 e in the median, and by about 0.3 e at most, in perchlorates, where our DFT code's match a calculation with all the electrons."}, "notes": ["A Bader charge is not an oxidation state: in a salt it's usually smaller, and in an alloy it also counts how the atoms share the space.", "Our own script averages the atoms' charges, and gives any maximum of the density on a bond between two like atoms of a non-metal or metalloid to those atoms.", "Electrons between the atoms, as in an electride, count as an atom's unless the density has a maximum there.", "The values leave out spin–orbit coupling.", "The remaining notes are on the crystal's structure and ground state.", "The magnetic orders were compared without spin–orbit coupling, which is strong on Rh, and can change which is lowest."], "caution": "The crystal's structure or ground state is in some doubt; see the notes after the results.", "structure": {"origin_choice": 2, "cell": {"a": 4.282, "c": 10.012}, "sites": [["La", "2c", 0.25, 0.25, 0.2318], ["Ni", "2c", 0.25, 0.25, 0.6472], ["Rh", "2a", 0.75, 0.25, 0], ["Sb", "2b", 0.75, 0.25, 0.5], ["P", "2c", 0.25, 0.25, 0.8706]], "relaxed_in": "r²SCAN", "starting_structure": "a calculated one from the Open Quantum Materials Database"}, "values": {"mean_charges_e": {"La": 1.56, "Ni": -0.37, "Rh": -0.34, "Sb": -0.22, "P": -0.63}, "mean_basin_volumes_Å3": {"La": 20.4, "Ni": 14.4, "Rh": 17.3, "Sb": 22.3, "P": 17.4}}, "ground_state": {"method": "r²SCAN", "program": "our DFT code", "energy_above_hull_meV_per_atom": 120, "magnetic_order": "antiferromagnetic", "kind_of_order_is_decided_in_this_method": false}, "notes_on_the_results": {"notes": ["The remaining notes are on the crystal's structure and ground state.", "The magnetic order is undecided, since the lowest states are too close to rank with confidence. DFT often gives a metal weak moments that the real one lacks, so this one's may not be real."]}, "run_times": {"this_property": ["Our DFT code, r²SCAN single point with Bader charges (20 atoms, 256 k-points, spin-polarised): 59 s on 16 vCPUs (Intel Xeon)."]}}